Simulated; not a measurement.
{"formula": "TaPtGa", "space_group": "F-43m", "property": "point defect", "of": {"defect": "C on Ga's site"}, "method": {"name": "HSE06 supercell at one k-point, with the atoms held where r²SCAN left them after a search in PBEsol, and corrected for its size", "program": "VASP 6.6.1, with our DFT code for the band gap and the permittivities, our DFT code for the step to the valence-band top, and pydefect 0.10.1 for the correction", "known_error": "Twenty donors' levels were 0.13 eV from measured ones on average, but the eight deeper than 0.1 eV were 0.3 off and the worst 1.2. Any check of this hybrid's levels against measurement, here or in the notes, used r²SCAN's step from the supercell's highest filled level to the valence-band top. None was repeated with the hybrid's own step, which is used here. That step is calculated in our DFT code, and is taken to be the same in VASP."}, "notes": ["This method has missed carriers that trap themselves on low-spin Co in its oxides, so it may miss one on Pt here, and a level near a band edge may in truth be deeper.", "Only the nearest neighbours are listed, so longer bonds may be left out.", "The remaining notes are on the crystal's structure and ground state.", "In an intermetallic compound, boride, carbide or silicide of a transition metal, the gap in r²SCAN can be too wide as well as too narrow.", "With spin–orbit coupling a gap in r²SCAN is usually too narrow, so it needn't be nearer the real one than the gap without."], "structure": {"cell": {"a": 6.018}, "sites": [["Ta", "4a", 0, 0, 0], ["Pt", "4c", 0.25, 0.25, 0.25], ["Ga", "4b", 0.5, 0.5, 0.5]], "relaxed_in": "r²SCAN", "starting_structure": "a calculated one from the Open Quantum Materials Database"}, "values": {"host_band_gap_eV": 1.63, "stable_charges": [1, -2, -3], "further_charges_may_be_stable": true, "transition_levels": [{"charges": "+1/-2", "above_valence_band_eV": 0.99, "below_conduction_band_eV": 0.64}, {"charges": "-2/-3", "above_valence_band_eV": 1.03, "below_conduction_band_eV": 0.6}]}, "ground_state": {"method": "r²SCAN", "program": "our DFT code", "energy_above_hull_meV_per_atom": 0, "magnetic_order": "none"}, "notes_on_the_results": {"notes": ["Charges from +1 to −3 were calculated, in a supercell of 48 atoms whose images lie 10.4 Å apart. There, at one mean-value k-point, away from Γ, VASP relaxed 23 defect structures with PBEsol, and then, with r²SCAN, the best at each charge that the defect held. A relaxation stops, often at its first step in the second functional, once it is predicted to gain under 4 meV more in the first or 8 meV in the second, and that gain is counted. One that runs out of steps may have up to 50 meV left. The size correction (after Kumagai and Oba) uses a static permittivity of 24.", "VASP then ran HSE06 on five of the defect's structures and on the perfect cell, with the atoms held. Those are the states that were stable in r²SCAN or might become so, and the hybrid hasn't tested any other charge. The valence-band top is the perfect cell's highest level, moved by HSE06's own step from its k-point to the true top, and the gap of 1.6 eV is HSE06's by our DFT code. These values leave out spin–orbit coupling, which narrows the ground state's gap by 0.16 eV. The step from the perfect cell's highest filled level to the valence-band top is 0.08 eV, by two HSE06 runs in our DFT code on r²SCAN's structures: the perfect supercell at its one k-point, and the crystal's own cell on a k-mesh. Having only one k-point shifts that level, usually downwards through the exact exchange, and counting the step from it cancels that error.", "As the Fermi level rises through the gap, the defect's charge goes from +1 to −2, then −3. (+1/−2) lies 0.99 eV above the valence-band top and 0.64 eV below the conduction-band bottom. It takes more than one electron at once (negative U), and there the charge 0 lies 0.26 eV higher and −1 lies 0.09 eV higher. (−2/−3) lies 1.03 eV above the valence-band top and 0.60 eV below the conduction-band bottom.", "Counting from the valence-band top, the study from r²SCAN's energies, in the same gap, has (+1/−2) at 1.04 eV; (−2/−3) at 1.09 eV.", "At a charge of +1, it has 4 Pt at 2.51 to 2.54 Å and 6 Ta at 2.99 Å, where Ga had 4 Pt at 2.61 Å and 6 Ta at 3.01 Å. At a charge of −2, with one unpaired electron and 53% of the atoms' spin on one Pt, five Ta and one C, it has 3 Ta at 2.06 to 3.11 Å, 1 Pt at 2.07 Å and 1 Ga at 2.46 Å, where Ga had 4 Pt at 2.61 Å and 6 Ta at 3.01 Å (of which 3 Ta are now 3.88 to 4.50 Å away and 3 Pt are now 3.13 to 4.35 Å away), and lies 1.9 Å off the site. At a charge of −3, it has 3 Ta at 2.06 to 3.04 Å, 1 Pt at 2.09 Å and 1 Ga at 2.50 Å, where Ga had 4 Pt at 2.61 Å and 6 Ta at 3.01 Å (of which 3 Ta are now 3.90 to 4.46 Å away and 3 Pt are now 3.11 to 4.39 Å away), and lies 1.9 Å off the site."]}, "run_times": {"this_property": ["Our DFT code, r²SCAN single point (3 atoms, 6×6×6 k-mesh): 5 s on 4 vCPUs (Intel Xeon).", "Our DFT code, HSE06 single point with band energies (3 atoms, 7×7×7 k-mesh, bands at 3 k-points): 15 s on 16 vCPUs (AMD EPYC).", "Our DFT code, r²SCAN single point with band energies (3 atoms, 7×7×7 k-mesh, bands at 4 k-points): 6 s on 4 vCPUs (Intel Xeon).", "Our DFT code, r²SCAN DFPT Γ-point phonons, permittivity and Born charges with their ground state (3 atoms, 432 k-points, 1,024-point k-mesh for the density and further k-points of its own for the field's response): 24 s on 4 vCPUs (AMD EPYC).", "pydefect, finite-size charge corrections, 29 runs: 1 to 3 s each on 4 vCPUs, summing to 58 s.", "Our DFT code, HSE06 single point of the perfect supercell for the step to the valence-band top (48 atoms, 1 k-point): 58 s on 16 vCPUs (Intel Xeon).", "Our DFT code, HSE06 single point with band edges for the step to the valence-band top (3 atoms, 392 k-points): 21 s on 16 vCPUs (Intel Xeon).", "Its runs, timed or not, include those on the perfect crystal, and the semilocal search for the defect's structures."]}}